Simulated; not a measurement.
{"formula": "Cs2HgCdF6", "space_group": "Fm-3m", "property": "refractive index and optical absorption", "method": {"name": "r²SCAN by independent particles, moved to HSE06's gap, without excitons, local fields, phonons or spin–orbit coupling", "program": "dft", "known_error": "In our tests on 54 crystals with direct gaps over 1.2 eV, it missed the refractive index measured below the gap by 3% on average, while Abbe numbers were about a quarter too high, and absorption near the edge was often only half the measured."}, "notes": ["If p, d or f levels of Hg form a band edge, spin–orbit coupling mixes them, which can brighten a weak or forbidden transition, though not one that parity forbids.", "The onsets share the error of HSE06's gap. In our tests on 31 oxides and halides of Zn, Cd, Ga, In, Ge, Sn or Sb, HSE06's gap was nearly always narrower than the measured one, by 0.55 eV on average.", "The remaining notes are on the crystal's structure and ground state.", "The gap of a halide in r²SCAN is typically 25 to 35% too narrow, by our tests."], "caution": "Some of these results are doubtful; see the notes after them.", "structure": {"cell": {"a": 9.06}, "sites": [["Cs", "8c", 0.25, 0.25, 0.25], ["Hg", "4a", 0, 0, 0], ["Cd", "4b", 0.5, 0.5, 0.5], ["F", "24e", 0.2544, 0, 0]], "relaxed_in": "r²SCAN", "starting_structure": "a calculated one from the Alexandria database"}, "values": {"refractive_index_at_long_wavelengths": 1.61, "electronic_permittivity": 2.61, "refractive_index_at_589_nm": 1.63, "abbe_number": 49, "onset_of_direct_absorption_at_1_per_μm_eV": 5.45, "onset_above_band_gap_eV": 1.74, "onset_of_direct_absorption_at_10_per_μm_eV": 5.83, "direct_absorption_at_589_nm_per_μm": 0, "efficiency_of_an_ideal_solar_cell_0.5_μm_thick_by_direct_absorption_percent": 0.0}, "ground_state": {"method": "r²SCAN", "program": "dft", "energy_above_hull_meV_per_atom": 1, "magnetic_order": "none"}, "notes_on_the_results": {"notes": ["Every transition is moved up by 1.26 eV, which makes the least direct gap 3.71 eV, as in HSE06. That is also its band gap.", "The transition across r²SCAN's least direct gap, at Γ, is forbidden or nearly so: its Kane energy 2|p|²/m is under 0.01 eV. The first transition at that point whose mean Kane energy is 1 eV or more lies 1.75 eV higher.", "Direct absorption that is under 1 per μm, but can still matter in a thick piece, begins at the least direct gap of 3.71 eV.", "Up to 11 eV, the mean ε₂, smoothed by 0.1 eV, has peaks of 1.5 at 6.4 eV, 1.6 at 8.0 eV and 0.99 at 9.6 eV.", "Spin–orbit coupling, which is left out, narrows the least direct gap by 0.07 eV, and may move the onsets by as much."]}, "run_times": {"this_property": ["HSE06 single point (10 atoms, 4×4×4 k-mesh): 13 s on 16 vCPUs (Intel Xeon).", "r²SCAN single point with independent-particle optics (10 atoms, 5×5×5 k-mesh, 87 bands, k·p interpolation between the k-points): 33 s on 4 vCPUs (Intel Xeon).", "r²SCAN single point with independent-particle optics (10 atoms, 5×5×5 k-mesh, 1 k-point for the optics, 17 empty bands): 10 s on 4 vCPUs (Intel Xeon).", "Together these used 6.3 vCPU-minutes."]}}